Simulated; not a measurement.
{"formula": "YbNi2B2C", "space_group": "I4/mmm", "property": "optical response and colour of a metal", "method": {"name": "r²SCAN", "program": "dft", "known_error": "In our tests on 21 metals, its reflectance near 633 nm missed the measured one by 4 percentage points in the median, but by 19 to 28 in copper, TiN and AuAl₂, and in an earlier test by 38 in VN."}, "notes": ["The spectrum is that of independent particles, without local fields or spin–orbit coupling. The free electrons' damping isn't calculated, but taken as 0.1 eV. The transitions between bands are smeared by 0.1 eV, and their lifetimes, which would smooth peaks and dips, are left out.", "A reflectance is a flat surface's at normal incidence, and the colour is that of its mirror reflection in daylight. They and ε are means over polarisations. The film is free-standing and has that mean ε, and the sunlight is AM1.5G. The sphere is far smaller than the wavelength, and a value for a range is a mean over photon energy. The dip is the lowest clear local minimum from 390 to 750 nm, and its place is only rough.", "Correlation, which makes the electrons of a narrow f band heavier, is left out, so the real plasma energies are probably lower. r²SCAN misplaces the f levels of Yb, so the transitions from or to them are unreliable.", "The lowest plasmon is taken as the first energy at which ε₁ rises through zero with an ε₂ under 2, or under 5 if that zero is sharp. The strongest peak of energy loss can lie far higher. Over 8 eV ε₁ often grazes zero, so the plasmon can be many eV wide, and another zero could have counted. Its energy hasn't been tested against measurement.", "The remaining notes are on the crystal's structure and ground state.", "r²SCAN binds trivalent Yb too weakly, by about 0.6 eV for each Yb atom beyond its usual error, and divalent YbCl₂ by 0.4, in our tests against measurement. It also puts Yb's filled 4f levels too high, which narrows the gap of a compound of divalent Yb or closes it."], "caution": "The crystal's structure or ground state is in some doubt; see the notes after the results.", "structure": {"cell": {"a": 3.496, "c": 10.352}, "sites": [["Yb", "2a", 0, 0, 0], ["Ni", "4d", 0, 0.5, 0.25], ["B", "4e", 0, 0, 0.357], ["C", "2b", 0, 0, 0.5]], "relaxed_in": "r²SCAN", "starting_structure": "a calculated one from the Materials Project"}, "values": {"unscreened_plasma_energy_of_free_electrons_eV": 3.14, "least_unscreened_plasma_energy_over_polarisations_eV": 3.07, "polarisation_of_plasmon_and_onset": "none, as they are those of the mean ε", "lowest_plasmon_eV": 18.93, "interband_onset_eV": null, "reflectance_percent": {"450 nm": 53, "550 nm": 53, "633 nm": 56, "650 nm": 57}, "permittivity_at_633_nm": {"ε1": -2.2, "ε2": 20}, "dip_in_reflectance": {"wavelength_nm": 480, "reflectance_percent": 49}, "interband_ε2": {"0.5 eV": 67, "0.75 eV": 54, "1 eV": 34, "1.25 eV": 27, "1.5 eV": 25, "2 eV": 19, "3 eV": 12, "5 eV": 4.9}, "plasmonic_quality_−ε1/ε2_at_633_nm": 0.11, "colour_CIELAB": {"L*": 78, "a*": 3, "b*": 1, "C*": 4}, "sunlight_absorbed_by_an_opaque_piece_percent": 42, "daylight_through_a_10_nm_film_percent": 26, "width_of_hyperbolic_range_eV": 0.0, "absorption_of_a_small_sphere_in_water_um2_per_um3": {"400 to 700 nm": 18, "700 to 1350 nm": 5.4}, "mean_interband_ε2_from_800_to_2500_nm": 39}, "ground_state": {"method": "r²SCAN", "program": "dft", "energy_above_hull_meV_per_atom": 0, "magnetic_order": "none"}, "notes_on_the_results": {"notes": ["The free electrons' plasma energy is 3.14 eV (3.2 across c and 3.1 along c). The mean ε₁ first rises through zero at 0.41 eV, but with an ε₂ of 83 that is too damped to count as a plasmon. The lowest zero that is sharp, or has little loss, is the plasmon at 18.93 eV.", "Up to 8 eV, the mean ε₂ of the transitions between bands has a local peak of 68 at 0.5 eV. It is already over 1 at 0.3 eV, the lowest energy that is looked at, so no onset is given. A clear window, in which it stays under 1 just above the plasmon, is looked for only where the plasmon lies under 5 eV.", "At 633 nm, by axis, ε is −4.2 + 16i across c and 1.8 + 28i along c.", "The absorption of a small sphere of it in water has no strong, clear peak between 0.5 and 5 eV, but rises to 71 μm² per μm³ by 5 eV. The sphere's plasmon needs ε₁ near −3.5 and a small ε₂.", "From 4.02 eV to 6.57 eV, ε₁ is negative for one polarisation and positive for another, and that is the widest of several such stretches. But to count as hyperbolic it has to be larger in size than ε₂ in both, and no such range is 0.05 eV wide. Within that stretch it comes nearest at 5.24 eV, where ε is 1.4 + 4.6i across c and −1.2 + 3.9i along c.", "The remaining notes are on the crystal's structure and ground state.", "Two compounds that might be among its lowest competing phases, Yb₂Ni₁₅B₉ (space group Cmce, with 104 atoms in its primitive cell) and YbNi₄B (structure by analogy, space group Imma, with 36 atoms in its primitive cell), went uncalculated, so the energy above the hull may be too low.", "Spin–orbit coupling takes the ground state's density of states at the Fermi level from 0.45 to 0.76 per eV per atom. So large a change may come from a sharp peak, and is then unreliable."]}, "run_times": {"this_property": ["r²SCAN single point with independent-particle optics (6 atoms, 972 k-points, 37 empty bands): 9.4 min on 4 vCPUs (AMD EPYC)."]}}